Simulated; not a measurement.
{"property": "migration barrier of a dopant or an impurity", "host": "Cu2O", "host_structure": "cuprite", "guest": "Ag", "defect": "interstitial Ag", "charge": 0, "unpaired_electrons": 1, "choice_of_charge": "A rough first look in r²SCAN tried the charges +2, +1 and 0, and set aside +2, for which it had no lowest form that held its carriers. This one was taken as the lowest of the rest over part of the gap. It needn't be the stable one at a given Fermi level.", "definition": "The highest point of the lowest path that was found on which the guest can travel without end in at least one direction, counted from the defect's lowest form (a form is a relaxed local minimum), at a fixed charge and spin. As for diffusion in equilibrium, the path needn't pass through that form, though a guest that starts there has to get out of it first. The guest may take a host atom's site while that atom stays beside it (within 3.3 Å for the lowest form, unless the path has a lower one, and about 4.7 Å on the way, or 0.3 Å more in the larger cell). It leaves out the energy to form the defect, and any trapping at others.", "method": "Plane-wave PAW DFT in our DFT code, on the host's r²SCAN lattice, with the supercell fixed and all atoms free. Forms were relaxed from many starts and joined by climbing-image elastic bands, in r²SCAN at 420 eV, in 96 sites with one mean-value k-point. The search then went on from its low forms and hops in 192 sites with one mean-value k-point. In all it took 93 relaxations and 80 bands in r²SCAN. r²SCAN's barrier is from single points on the deciding structures, at 520 eV with 2×2×2 k-points. HSE06's adds to each of those the change from r²SCAN to HSE06 in the 96-site cell, where both relaxed the forms and the bands. HSE06 had no search of its own. The number of unpaired electrons was held, and a path on which it changes could be lower. There is no zero-point, thermal, spin–orbit or added dispersion term.", "known_errors": "Against measured barriers of interstitials, r²SCAN missed 13 in covalent semiconductors, mostly silicon, by 0.11 eV on average (at worst 0.75 too low); 5 of H, Li and He in TiO₂, SnO₂ and In₂O₃ by 0.42 eV on average (at worst 1.15 too low); and 10 loosely measured ones, most in nitrides, by 0.43 eV on average (at worst 1.15 too low). HSE06 did about as well. None was of a halogen or in HfO₂, ZrO₂ or Al₂O₃, and a measured barrier can include trapping or be along a harder direction. The search can miss a lower form or path. A second one, with other random starts and twice the effort, moved 3 of 97 barriers by over 0.1 eV. VASP, on the same structures, came within 0.02 eV of 18 r²SCAN barriers of closed-shell defects in hosts with a gap, on average, and 0.11 at worst.", "doubts": ["Some of these results are doubtful; see the notes after them."], "migration_barrier_eV": {"r2SCAN": 0.36, "HSE06": null}, "r2SCAN_barrier_is_for_travel": "in all three dimensions", "why_null": {"HSE06": "In the smaller cell the highest point of its hop was an end that had to be held in place, so HSE06's change wasn't taken at a saddle."}, "directions": {"about": "These are r²SCAN's as relaxed, and those by extent count from form A. Directions and planes are in the conventional cell, and stand for their equivalents, which together may span more dimensions than one path does. All but the lowest had a lighter search, and so are upper bounds.", "r2SCAN_barriers_by_extent_of_travel_eV": {"in all three dimensions": 0.35}}, "path": {"about": "Structures and energies here are r²SCAN's as relaxed, before the final single points, and energies count from form A. A letter stands for all of a form's copies by symmetry, and a hop may be taken either way. Up to five of the lowest forms are listed, with those on the path. Other atoms than those named may lie well off their sites.", "forms": {"A": {"r2SCAN_energy_eV": 0.0, "is": "Ag between the sites. Nearest to the guest are 5 Cu at 2.42 to 2.59 Å, 1 O at 2.59 Å, 1 O at 2.80 Å and 2 Cu at 2.86 to 2.93 Å."}, "B": {"r2SCAN_energy_eV": 0.08, "is": "Ag between the sites, with a displaced O atom 2.9 Å from it. Nearest to the guest are 6 Cu at 2.41 to 2.73 Å and 3 O at 2.91 to 2.98 Å."}, "C": {"r2SCAN_energy_eV": 0.15, "is": "Ag between the sites, with a displaced O atom 2.6 Å from it. Nearest to the guest are 8 Cu at 2.44 to 2.98 Å, 1 O at 2.62 Å and 1 O at 2.83 Å."}, "D": {"r2SCAN_energy_eV": 0.22, "is": "Ag 0.8 Å from a site of Cu, with a displaced Cu atom 2.5 Å from it. Nearest to the guest are 1 O at 2.26 Å, 3 Cu at 2.48 to 2.60 Å and 1 O at 2.75 Å."}, "E": {"r2SCAN_energy_eV": 0.32, "is": "Ag between the sites. Nearest to the guest are 2 Cu at 2.42 Å, 4 O at 2.56 to 2.58 Å and 4 Cu at 2.64 to 2.65 Å."}}, "hops": [{"hop": 1, "between": ["E", "E"], "largest_moves": "Ag by 4.0 Å", "r2SCAN_energies_along_it_eV": [0.32, 0.32, 0.35, 0.33, 0.33, 0.35, 0.33, 0.32, 0.34, 0.33, 0.31], "is_the_highest": true}], "a_sequence_of_hops_that_repeats": [1], "at_the_highest_saddle": "Nearest to the guest are 7 Cu at 2.41 to 2.85 Å, 2 O at 2.43 to 2.44 Å and 1 O at 2.81 Å."}, "r2SCAN_as_relaxed_by_sites_in_the_supercell_eV": {"96": 0.36, "192": 0.35}, "structures": {"about": "The cells are the host's r²SCAN ones. The atoms are those within 4.5 Å of the guest, in Å from it, as r²SCAN relaxed them. The saddle needn't lie beside the lowest form.", "space_group": "Pn-3m (224)", "conventional_cell_ang": [[4.246, 0.0, 0.0], [0.0, 4.246, 0.0], [0.0, 0.0, 4.246]], "supercell_ang": [[8.491, 8.491, 8.491], [-8.491, 8.491, -8.491], [-8.491, 8.491, 8.491]], "lowest_form": ["Ag 0.00 0.00 0.00", "Cu 2.42 0.02 -0.13", "Cu -0.95 0.31 2.36", "Cu -0.95 -2.37 -0.31", "Cu -0.92 2.39 0.30", "O -0.09 1.83 1.83", "Cu -0.94 -0.24 -2.41", "O -2.06 -1.31 -1.37", "Cu 1.80 1.63 1.51", "Cu -2.92 -0.15 -0.21", "Cu 1.38 -2.03 1.81", "Cu 1.41 1.88 -2.08", "O 2.59 -1.35 -1.44", "O 0.27 -3.16 0.83", "O 0.28 0.90 -3.19", "Cu 1.31 -2.27 -2.35", "O -1.88 -1.15 3.00", "O -1.83 3.04 -1.17", "O 2.50 -1.10 2.95", "O -3.84 0.99 0.93", "Cu -2.92 -2.20 1.92", "O 2.52 3.07 -1.17", "Cu -2.89 1.99 -2.24", "Cu 3.68 0.00 1.99", "Cu -2.99 2.17 2.10", "Cu 3.70 2.11 -0.07", "Cu 1.40 -0.08 4.04", "Cu 3.57 -2.34 -0.25", "Cu 3.59 -0.17 -2.44", "Cu 1.40 4.12 -0.15"], "highest_saddle": ["Ag 0.00 0.00 0.00", "Cu 0.67 -2.20 -0.71", "O 1.63 -0.71 -1.66", "O -1.01 1.99 0.98", "Cu 0.13 1.03 2.23", "Cu -2.24 1.02 -0.16", "Cu 2.57 0.44 -0.51", "Cu 0.48 0.44 -2.59", "O -0.66 -2.66 0.63", "Cu -1.71 -1.53 1.68", "Cu 0.16 2.84 -0.18", "O 1.31 -0.35 2.80", "O -2.82 -0.35 -1.34", "Cu 2.32 -1.47 1.70", "Cu -1.73 -1.47 -2.35", "O 3.32 1.64 0.70", "O -0.73 1.63 -3.34", "O -2.79 -0.47 2.77", "Cu 2.31 2.72 1.81", "Cu -1.84 2.72 -2.34", "O 1.34 3.63 -1.36", "Cu 0.32 -3.70 1.77", "Cu -1.80 -3.70 -0.36", "Cu 0.32 -1.47 3.87", "Cu 2.65 -1.78 -2.68", "Cu -2.05 3.01 2.03", "Cu -3.89 -1.47 -0.35", "Cu 2.42 2.60 -2.45", "O 3.40 -2.63 0.72", "O -0.75 -2.63 -3.43", "Cu -1.84 0.60 3.95", "Cu -3.97 0.60 1.82"]}, "notes_on_the_results": {"doubts": ["The search reached its limit of time before it had tried every likely hop, so a lower path is likelier than usual.", "The lowest form's or the saddle's largest moves, in the smaller cell and then in HSE06, add up to over 0.8 Å, so HSE06's value is less sure."]}, "warnings_in_any_run_including_those_set_aside": {"cutoff_below_recommended": "The cutoff of 420 eV is below the recommended 500 eV.", "lost_moment": "An atom or the cell lost its initial magnetic moment.", "changed_spin": "The magnetic moment of an atom or the cell changed by 0.1 Bohr magnetons between two SCF runs.", "neb_electronic_states": "The barrier may be based on energies from two different electronic states.", "neb_end_point": "The last end point has a residual force of 0.156 eV/Å, so the barrier from this end point is underestimated.", "barrier_in_doubt": "The path is highest at an end point, so it has no barrier, to the accuracy of force_tolerance."}, "run_times": ["a first look at one charge, with several r²SCAN relaxations side by side, in our DFT code (97 atoms): 808 s on 16 vCPUs (AMD EPYC).", "a stretch of the search, which is many r²SCAN relaxations and elastic bands, in our DFT code, 6 runs (97 atoms): 1,892 to 6,919 s each on 16 vCPUs (AMD EPYC).", "r²SCAN single point, in our DFT code, 2 runs (97 atoms): 34 to 41 s each on 16 vCPUs (AMD EPYC).", "a stretch of the search, which is many r²SCAN relaxations and elastic bands, in our DFT code, 5 runs (193 atoms): 6,254 to 7,629 s each on 32 vCPUs (AMD EPYC).", "r²SCAN single point, at the higher cutoff and on the finer mesh, in our DFT code, 4 runs (193 atoms): 560 to 655 s each on 16 vCPUs (AMD EPYC).", "relaxations in r²SCAN and then in HSE06, in our DFT code, 3 runs (97 atoms): 470 to 541 s each on 16 vCPUs (AMD EPYC).", "elastic bands in r²SCAN and then in HSE06, with their ends' relaxations, in our DFT code (97 atoms): 3,940 s on 16 vCPUs (AMD EPYC).", "HSE06 single point, in our DFT code (97 atoms): 287 s on 16 vCPUs (AMD EPYC)."]}